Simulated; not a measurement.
{"series": "on bare Si(100), with buckled dimers (p(2×2)): HY dissociates at a bond to H", "what_changes": "the molecule HY", "about": "These values are gathered from the members' own records, and the series may have further members that aren't given here. A pair of members is compared in the methods that have both. The methods disagree on it if two put it in opposite orders, each by more than any stated margin, and it's otherwise too close to tell if one is within that margin. Signs are counted likewise. A percentage is null where the mean size is within the margin. Agreement between methods doesn't show that they're right.", "quantities": [{"quantity": "the barrier from the lowest earlier minimum on the surface to the saddle, in eV", "methods_and_checks": ["Plane-wave PAW DFT on slabs in VASP 6.6.1, with no zero-point terms. A learned potential proposed the structures, r²SCAN+rVV10 converged them, and any other method is a single point on those. This sort of step missed our check against measurements. Against 2 measured activation energies of water's and methanol's sticking on Si(001), with zero-point terms added, r²SCAN+rVV10 was off by 0.45 eV on average (123% of their mean size), and too low in each. On the same structures the error was 0.27 eV (74%) in HSE06-D3(BJ), 0.33 eV (92%) in rev-vdW-DF2, 0.15 eV (40%) in RPBE. An apparent activation energy of sticking is only a rough measure of the saddle's energy from the gas. No precursor was checked. These checks, and any counts of repeated searches, are from calculations in our DFT code, another code. On our DFT code's structures for 81 cases, VASP's barriers and energies differed from that code's by a mean 0.016 eV in r²SCAN+rVV10 (1.4% of their mean size), by 0.009 eV or less in HSE06-D3(BJ) and RPBE (under 1%), and by 0.031 eV in rev-vdW-DF2 (3%). In the 38 quickest of 64 cases that were repeated whole, r²SCAN+rVV10's values differed by a median 0.013 eV (1%). But three of those searches ended with another path or site, and had values up to fourfold, or 1.5 eV, apart. RPBE has no dispersion term, so can put a state that dispersion binds, as it does a large adsorbed molecule, far too high. The methods' agreement is therefore also counted without it."], "members": [{"member": "H₂", "r²SCAN+rVV10": 0.31, "HSE06-D3(BJ)": 0.36, "rev-vdW-DF2": 0.35, "RPBE": 0.44}, {"member": "H₂O", "note": "Its own record lists a doubt.", "r²SCAN+rVV10": 0.29, "HSE06-D3(BJ)": 0.41, "rev-vdW-DF2": 0.26, "RPBE": 0.32}, {"member": "MeOH", "note": "Its own record lists a doubt.", "r²SCAN+rVV10": 0.34, "HSE06-D3(BJ)": 0.48, "rev-vdW-DF2": 0.29, "RPBE": 0.34}, {"member": "N₂H₄", "r²SCAN+rVV10": 0.82, "HSE06-D3(BJ)": 1.0, "rev-vdW-DF2": 0.74, "RPBE": 0.83}], "agreement": {"margin": 0.03, "all methods but RPBE": {"on_each_member's_sign": {"agree": 4, "disagree": 0}, "on_each_pair's_order": {"agree": 3, "disagree": 2, "too_close_to_tell": 1}}, "all methods": {"on_each_member's_sign": {"agree": 4, "disagree": 0}, "on_each_pair's_order": {"agree": 3, "disagree": 2, "too_close_to_tell": 1}}, "HSE06-D3(BJ) against r²SCAN+rVV10": {"on_each_member's_sign": {"agree": 4, "disagree": 0}, "on_each_pair's_order": {"agree": 4, "disagree": 0, "too_close_to_tell": 2}, "mean_difference": 0.122, "mean_absolute_difference_as_percent_of_the_mean_size": 27.8, "mean_absolute_difference_in_changes_between_members_as_percent_of_their_mean_size": 25.3}, "rev-vdW-DF2 against r²SCAN+rVV10": {"on_each_member's_sign": {"agree": 4, "disagree": 0}, "on_each_pair's_order": {"agree": 3, "disagree": 0, "too_close_to_tell": 3}, "mean_difference": -0.03, "mean_absolute_difference_as_percent_of_the_mean_size": 11.4, "mean_absolute_difference_in_changes_between_members_as_percent_of_their_mean_size": 23.5}, "RPBE against r²SCAN+rVV10": {"on_each_member's_sign": {"agree": 4, "disagree": 0}, "on_each_pair's_order": {"agree": 3, "disagree": 0, "too_close_to_tell": 3}, "mean_difference": 0.0425, "mean_absolute_difference_as_percent_of_the_mean_size": 9.7, "mean_absolute_difference_in_changes_between_members_as_percent_of_their_mean_size": 25.3}}}, {"quantity": "the largest rise on the whole way from the reactants to the products, any desorption included, in eV", "methods_and_checks": ["Plane-wave PAW DFT on slabs in VASP 6.6.1, with no zero-point terms. A learned potential proposed the structures, r²SCAN+rVV10 converged them, and any other method is a single point on those. This sort of step missed our check against measurements. Against 2 measured activation energies of water's and methanol's sticking on Si(001), with zero-point terms added, r²SCAN+rVV10 was off by 0.45 eV on average (123% of their mean size), and too low in each. On the same structures the error was 0.27 eV (74%) in HSE06-D3(BJ), 0.33 eV (92%) in rev-vdW-DF2, 0.15 eV (40%) in RPBE. An apparent activation energy of sticking is only a rough measure of the saddle's energy from the gas. No precursor was checked. These checks, and any counts of repeated searches, are from calculations in our DFT code, another code. On our DFT code's structures for 81 cases, VASP's barriers and energies differed from that code's by a mean 0.016 eV in r²SCAN+rVV10 (1.4% of their mean size), by 0.009 eV or less in HSE06-D3(BJ) and RPBE (under 1%), and by 0.031 eV in rev-vdW-DF2 (3%). In the 38 quickest of 64 cases that were repeated whole, r²SCAN+rVV10's values differed by a median 0.013 eV (1%). But three of those searches ended with another path or site, and had values up to fourfold, or 1.5 eV, apart. RPBE has no dispersion term, so can put a state that dispersion binds, as it does a large adsorbed molecule, far too high. The methods' agreement is therefore also counted without it."], "members": [{"member": "H₂", "r²SCAN+rVV10": 0.31, "HSE06-D3(BJ)": 0.36, "rev-vdW-DF2": 0.35, "RPBE": 0.44}, {"member": "H₂O", "note": "Its own record lists a doubt.", "r²SCAN+rVV10": 0.29, "HSE06-D3(BJ)": 0.41, "rev-vdW-DF2": 0.26, "RPBE": 0.32}, {"member": "MeOH", "note": "Its own record lists a doubt.", "r²SCAN+rVV10": 0.34, "HSE06-D3(BJ)": 0.48, "rev-vdW-DF2": 0.29, "RPBE": 0.34}, {"member": "N₂H₄", "r²SCAN+rVV10": 0.82, "HSE06-D3(BJ)": 1.0, "rev-vdW-DF2": 0.74, "RPBE": 0.83}], "agreement": {"margin": 0.03, "all methods but RPBE": {"on_each_member's_sign": {"agree": 4, "disagree": 0}, "on_each_pair's_order": {"agree": 3, "disagree": 2, "too_close_to_tell": 1}}, "all methods": {"on_each_member's_sign": {"agree": 4, "disagree": 0}, "on_each_pair's_order": {"agree": 3, "disagree": 2, "too_close_to_tell": 1}}, "HSE06-D3(BJ) against r²SCAN+rVV10": {"on_each_member's_sign": {"agree": 4, "disagree": 0}, "on_each_pair's_order": {"agree": 4, "disagree": 0, "too_close_to_tell": 2}, "mean_difference": 0.122, "mean_absolute_difference_as_percent_of_the_mean_size": 27.8, "mean_absolute_difference_in_changes_between_members_as_percent_of_their_mean_size": 25.3}, "rev-vdW-DF2 against r²SCAN+rVV10": {"on_each_member's_sign": {"agree": 4, "disagree": 0}, "on_each_pair's_order": {"agree": 3, "disagree": 0, "too_close_to_tell": 3}, "mean_difference": -0.03, "mean_absolute_difference_as_percent_of_the_mean_size": 11.4, "mean_absolute_difference_in_changes_between_members_as_percent_of_their_mean_size": 23.5}, "RPBE against r²SCAN+rVV10": {"on_each_member's_sign": {"agree": 4, "disagree": 0}, "on_each_pair's_order": {"agree": 3, "disagree": 0, "too_close_to_tell": 3}, "mean_difference": 0.0425, "mean_absolute_difference_as_percent_of_the_mean_size": 9.7, "mean_absolute_difference_in_changes_between_members_as_percent_of_their_mean_size": 25.3}}}, {"quantity": "the saddle's energy from the gas, in eV", "methods_and_checks": ["Plane-wave PAW DFT on slabs in VASP 6.6.1, with no zero-point terms. A learned potential proposed the structures, r²SCAN+rVV10 converged them, and any other method is a single point on those. This sort of step missed our check against measurements. Against 2 measured activation energies of water's and methanol's sticking on Si(001), with zero-point terms added, r²SCAN+rVV10 was off by 0.45 eV on average (123% of their mean size), and too low in each. On the same structures the error was 0.27 eV (74%) in HSE06-D3(BJ), 0.33 eV (92%) in rev-vdW-DF2, 0.15 eV (40%) in RPBE. An apparent activation energy of sticking is only a rough measure of the saddle's energy from the gas. No precursor was checked. These checks, and any counts of repeated searches, are from calculations in our DFT code, another code. On our DFT code's structures for 81 cases, VASP's barriers and energies differed from that code's by a mean 0.016 eV in r²SCAN+rVV10 (1.4% of their mean size), by 0.009 eV or less in HSE06-D3(BJ) and RPBE (under 1%), and by 0.031 eV in rev-vdW-DF2 (3%). In the 38 quickest of 64 cases that were repeated whole, r²SCAN+rVV10's values differed by a median 0.013 eV (1%). But three of those searches ended with another path or site, and had values up to fourfold, or 1.5 eV, apart. RPBE has no dispersion term, so can put a state that dispersion binds, as it does a large adsorbed molecule, far too high. The methods' agreement is therefore also counted without it."], "members": [{"member": "H₂", "r²SCAN+rVV10": 0.24, "HSE06-D3(BJ)": 0.26, "rev-vdW-DF2": 0.27, "RPBE": 0.46}, {"member": "H₂O", "note": "Its own record lists a doubt.", "r²SCAN+rVV10": -0.66, "HSE06-D3(BJ)": -0.48, "rev-vdW-DF2": -0.55, "RPBE": -0.13}, {"member": "MeOH", "note": "Its own record lists a doubt.", "r²SCAN+rVV10": -0.87, "HSE06-D3(BJ)": -0.67, "rev-vdW-DF2": -0.77, "RPBE": -0.21}, {"member": "N₂H₄", "r²SCAN+rVV10": -1.06, "HSE06-D3(BJ)": -0.85, "rev-vdW-DF2": -0.94, "RPBE": -0.26}], "agreement": {"margin": 0.03, "all methods but RPBE": {"on_each_member's_sign": {"agree": 4, "disagree": 0}, "on_each_pair's_order": {"agree": 6, "disagree": 0}}, "all methods": {"on_each_member's_sign": {"agree": 4, "disagree": 0}, "on_each_pair's_order": {"agree": 6, "disagree": 0}}, "HSE06-D3(BJ) against r²SCAN+rVV10": {"on_each_member's_sign": {"agree": 4, "disagree": 0}, "on_each_pair's_order": {"agree": 6, "disagree": 0}, "mean_difference": 0.153, "mean_absolute_difference_as_percent_of_the_mean_size": 21.6, "mean_absolute_difference_in_changes_between_members_as_percent_of_their_mean_size": 14.4}, "rev-vdW-DF2 against r²SCAN+rVV10": {"on_each_member's_sign": {"agree": 4, "disagree": 0}, "on_each_pair's_order": {"agree": 6, "disagree": 0}, "mean_difference": 0.09, "mean_absolute_difference_as_percent_of_the_mean_size": 12.7, "mean_absolute_difference_in_changes_between_members_as_percent_of_their_mean_size": 6.8}, "RPBE against r²SCAN+rVV10": {"on_each_member's_sign": {"agree": 4, "disagree": 0}, "on_each_pair's_order": {"agree": 6, "disagree": 0}, "mean_difference": 0.552, "mean_absolute_difference_as_percent_of_the_mean_size": 78.1, "mean_absolute_difference_in_changes_between_members_as_percent_of_their_mean_size": 45.5}}}, {"quantity": "the adsorption energy, in eV", "methods_and_checks": ["Plane-wave PAW DFT on slabs in VASP 6.6.1, with no zero-point terms. A learned potential proposed the structures, r²SCAN+rVV10 converged them, and any other method is a single point on those. This sort of step missed our check against measurements. Against 2 measured activation energies of water's and methanol's sticking on Si(001), with zero-point terms added, r²SCAN+rVV10 was off by 0.45 eV on average (123% of their mean size), and too low in each. On the same structures the error was 0.27 eV (74%) in HSE06-D3(BJ), 0.33 eV (92%) in rev-vdW-DF2, 0.15 eV (40%) in RPBE. An apparent activation energy of sticking is only a rough measure of the saddle's energy from the gas. No precursor was checked. These checks, and any counts of repeated searches, are from calculations in our DFT code, another code. On our DFT code's structures for 81 cases, VASP's barriers and energies differed from that code's by a mean 0.016 eV in r²SCAN+rVV10 (1.4% of their mean size), by 0.009 eV or less in HSE06-D3(BJ) and RPBE (under 1%), and by 0.031 eV in rev-vdW-DF2 (3%). In the 38 quickest of 64 cases that were repeated whole, r²SCAN+rVV10's values differed by a median 0.013 eV (1%). But three of those searches ended with another path or site, and had values up to fourfold, or 1.5 eV, apart. RPBE has no dispersion term, so can put a state that dispersion binds, as it does a large adsorbed molecule, far too high. The methods' agreement is therefore also counted without it."], "members": [{"member": "H₂", "r²SCAN+rVV10": -0.06, "HSE06-D3(BJ)": -0.1, "rev-vdW-DF2": -0.08, "RPBE": 0.02}, {"member": "H₂O", "note": "Its own record lists a doubt.", "r²SCAN+rVV10": -0.95, "HSE06-D3(BJ)": -0.89, "rev-vdW-DF2": -0.81, "RPBE": -0.45}, {"member": "MeOH", "note": "Its own record lists a doubt.", "r²SCAN+rVV10": -1.2, "HSE06-D3(BJ)": -1.16, "rev-vdW-DF2": -1.07, "RPBE": -0.54}, {"member": "N₂H₄", "r²SCAN+rVV10": -1.88, "HSE06-D3(BJ)": -1.84, "rev-vdW-DF2": -1.69, "RPBE": -1.09}], "agreement": {"margin": 0.03, "all methods but RPBE": {"on_each_member's_sign": {"agree": 4, "disagree": 0}, "on_each_pair's_order": {"agree": 6, "disagree": 0}}, "all methods": {"on_each_member's_sign": {"agree": 3, "disagree": 0, "too_close_to_tell": 1}, "on_each_pair's_order": {"agree": 6, "disagree": 0}}, "HSE06-D3(BJ) against r²SCAN+rVV10": {"on_each_member's_sign": {"agree": 4, "disagree": 0}, "on_each_pair's_order": {"agree": 6, "disagree": 0}, "mean_difference": 0.025, "mean_absolute_difference_as_percent_of_the_mean_size": 4.4, "mean_absolute_difference_in_changes_between_members_as_percent_of_their_mean_size": 5.3}, "rev-vdW-DF2 against r²SCAN+rVV10": {"on_each_member's_sign": {"agree": 4, "disagree": 0}, "on_each_pair's_order": {"agree": 6, "disagree": 0}, "mean_difference": 0.11, "mean_absolute_difference_as_percent_of_the_mean_size": 11.7, "mean_absolute_difference_in_changes_between_members_as_percent_of_their_mean_size": 11.2}, "RPBE against r²SCAN+rVV10": {"on_each_member's_sign": {"agree": 3, "disagree": 0, "too_close_to_tell": 1}, "on_each_pair's_order": {"agree": 6, "disagree": 0}, "mean_difference": 0.507, "mean_absolute_difference_as_percent_of_the_mean_size": 49.6, "mean_absolute_difference_in_changes_between_members_as_percent_of_their_mean_size": 40.1}}}, {"quantity": "the reaction energy, in eV", "methods_and_checks": ["Plane-wave PAW DFT on slabs in VASP 6.6.1, with no zero-point terms. A learned potential proposed the structures, r²SCAN+rVV10 converged them, and any other method is a single point on those. This sort of step missed our check against measurements. Against 2 measured activation energies of water's and methanol's sticking on Si(001), with zero-point terms added, r²SCAN+rVV10 was off by 0.45 eV on average (123% of their mean size), and too low in each. On the same structures the error was 0.27 eV (74%) in HSE06-D3(BJ), 0.33 eV (92%) in rev-vdW-DF2, 0.15 eV (40%) in RPBE. An apparent activation energy of sticking is only a rough measure of the saddle's energy from the gas. No precursor was checked. These checks, and any counts of repeated searches, are from calculations in our DFT code, another code. On our DFT code's structures for 81 cases, VASP's barriers and energies differed from that code's by a mean 0.016 eV in r²SCAN+rVV10 (1.4% of their mean size), by 0.009 eV or less in HSE06-D3(BJ) and RPBE (under 1%), and by 0.031 eV in rev-vdW-DF2 (3%). In the 38 quickest of 64 cases that were repeated whole, r²SCAN+rVV10's values differed by a median 0.013 eV (1%). But three of those searches ended with another path or site, and had values up to fourfold, or 1.5 eV, apart. RPBE has no dispersion term, so can put a state that dispersion binds, as it does a large adsorbed molecule, far too high. The methods' agreement is therefore also counted without it."], "members": [{"member": "H₂", "r²SCAN+rVV10": -2.12, "HSE06-D3(BJ)": -2.07, "rev-vdW-DF2": -1.83, "RPBE": -1.7}, {"member": "H₂O", "note": "Its own record lists a doubt.", "r²SCAN+rVV10": -2.73, "HSE06-D3(BJ)": -2.54, "rev-vdW-DF2": -2.42, "RPBE": -2.1}, {"member": "MeOH", "note": "Its own record lists a doubt.", "r²SCAN+rVV10": -2.9, "HSE06-D3(BJ)": -2.73, "rev-vdW-DF2": -2.62, "RPBE": -2.08}, {"member": "N₂H₄", "r²SCAN+rVV10": -2.78, "HSE06-D3(BJ)": -2.65, "rev-vdW-DF2": -2.5, "RPBE": -1.83}], "agreement": {"margin": 0.03, "all methods but RPBE": {"on_each_member's_sign": {"agree": 4, "disagree": 0}, "on_each_pair's_order": {"agree": 6, "disagree": 0}}, "all methods": {"on_each_member's_sign": {"agree": 4, "disagree": 0}, "on_each_pair's_order": {"agree": 4, "disagree": 1, "too_close_to_tell": 1}}, "HSE06-D3(BJ) against r²SCAN+rVV10": {"on_each_member's_sign": {"agree": 4, "disagree": 0}, "on_each_pair's_order": {"agree": 6, "disagree": 0}, "mean_difference": 0.135, "mean_absolute_difference_as_percent_of_the_mean_size": 5.1, "mean_absolute_difference_in_changes_between_members_as_percent_of_their_mean_size": 19.2}, "rev-vdW-DF2 against r²SCAN+rVV10": {"on_each_member's_sign": {"agree": 4, "disagree": 0}, "on_each_pair's_order": {"agree": 6, "disagree": 0}, "mean_difference": 0.29, "mean_absolute_difference_as_percent_of_the_mean_size": 11.0, "mean_absolute_difference_in_changes_between_members_as_percent_of_their_mean_size": 4.2}, "RPBE against r²SCAN+rVV10": {"on_each_member's_sign": {"agree": 4, "disagree": 0}, "on_each_pair's_order": {"agree": 4, "disagree": 1, "too_close_to_tell": 1}, "mean_difference": 0.705, "mean_absolute_difference_as_percent_of_the_mean_size": 26.8, "mean_absolute_difference_in_changes_between_members_as_percent_of_their_mean_size": 74.5}}}]}